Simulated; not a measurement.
{"formula": "Tl2ReCl4F2", "space_group": "C2/m", "property": "effective masses", "method": {"name": "r²SCAN+rVV10 without spin–orbit coupling or phonons, as the bare bands' conductivity masses, averaged over each edge's carriers at 300 K", "program": "The DFT code and BoltzTraP2 26.3.1"}, "notes": ["A carrier's mass is the harmonic mean over directions.", "The distance to the next band is the least at one k-point, among the states within 0.1 eV of the edge.", "The masses are averaged over magnetic domains.", "Spin–orbit coupling on its heavy atoms can change the masses markedly.", "The moments are held in their order, which a real crystal may have lost at 300 K. Another order, even of nearly the same energy, can halve or double a heavy mass.", "The remaining notes are on the crystal's structure and ground state.", "Without a U, the gap in r²SCAN+rVV10 of a compound with moments on an open d shell can be several times too narrow.", "With spin–orbit coupling a gap in r²SCAN+rVV10 is usually too narrow, so it needn't be nearer the real one than the gap without.", "The magnetic orders were compared without spin–orbit coupling, which is strong on Re, and can change which is lowest.", "r²SCAN+rVV10 can choose the wrong magnetic order, or give one to a crystal that really has none."], "caution": "Some of these results are doubtful; see the notes after them.", "values": {"electron_mass_mₑ": 5.9, "electron_masses_by_direction_mₑ": {"at 4° from a": 4.2, "along b": 4.7, "at 4° from the normal to the ab plane": 17}, "electron_density_of_states_mass_mₑ": 7.0, "effective_density_of_conduction_states_at_300_K_per_cm3": 4.6e+20, "distance_to_the_next_conduction_band_of_its_spin_eV": 0.62, "hole_mass_mₑ": 6.5, "hole_masses_by_direction_mₑ": {"along a": 3.3, "along b": 7.8, "normal to the ab plane": 30}, "hole_density_of_states_mass_mₑ": 7.6, "effective_density_of_valence_states_at_300_K_per_cm3": 5.2e+20, "distance_to_the_next_valence_band_of_its_spin_eV": 0.01}, "structure": {"cell": {"a": 10.998, "b": 6.823, "c": 5.532, "beta": 100.7}, "sites": [["Tl", "4i", 0.3288, 0, 0.6856], ["Re", "2a", 0, 0, 0], ["Cl", "8j", 0.0974, 0.2459, 0.8045], ["F", "4i", 0.1421, 0, 0.2716]], "relaxed_in": "r²SCAN+rVV10", "starting_structure": "a calculated one from the Alexandria database"}, "ground_state": {"method": "r²SCAN+rVV10", "program": "dft", "energy_above_hull_meV_per_atom": 27, "magnetic_order": "antiferromagnetic"}, "notes_on_the_results": {"notes": ["The gap of these bands, 1.54 eV, is well under HSE06's, 2.70, so their edges may be other states than the real ones, or have other shapes.", "The magnetic cell is twice as large as the crystal's primitive cell. That folds the bands, so the next band can be the same one, brought from another wavevector."], "on_the_method": {"known_error": "We have no test on magnets or on crystals of molecules or on bands as narrow as its electrons' and holes', whose masses depend strongly on the functional, and whose real carriers often hop as small polarons."}}, "run_times": {"this_property": ["r²SCAN+rVV10 single point with band energies, 6 runs (18 atoms, 126 k-points, spin-polarised): from 22 s (bands at 7 k-points) to 66 s (bands at 320 k-points) on 16 vCPUs, summing to 4.3 min.", "BoltzTraP2, band interpolation and Boltzmann transport (18 atoms, 8 bands, 330 irreducible k-points): 8 s on 4 vCPUs (AMD EPYC).", "Together these used 70 vCPU-minutes."]}}